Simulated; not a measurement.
{"series": "Ions by the loss of OH from In(OH)ₙ, in the gas", "what_changes": "the number of OH ligands, n", "about": "These values are gathered from the members' own records, and the series may have further members that aren't given here. A pair of members is compared in the methods that have both. The methods disagree on it if two put it in opposite orders, each by more than any stated margin, and it's otherwise too close to tell if one is within that margin. Signs are counted likewise. A percentage is null where the mean size is within the margin. Agreement between methods doesn't show that they're right.", "quantities": [{"quantity": "the threshold at 0 K of dissociative attachment, with the electron on what is lost, in eV", "methods_and_checks": ["A threshold is the least energy that an electron has to bring for the parts at rest, with no barrier or resonance calculated, and a negative one means that the step gives out energy. Single points in PySCF, in a triple-zeta basis with diffuse functions (quadruple zeta for CCSD(T)), on ωB97X-D3(BJ) structures, with a shared spin–orbit shift and, unless the value is vertical, zero-point energy. A member may never have been made. Each ion has the lowest form that any start reached. Other isomers weren't searched for, and may lie lower. Thresholds of attachment aren't checked against measurements."], "members": [{"member": "e⁻ + In(OH) → In + OH⁻", "ωB97M-V": 2.29, "PBE0-D3(BJ)": 2.3, "r²SCAN-D4": 2.35, "B2GP-PLYP-D3(BJ)": 2.3, "CCSD(T)": 2.27}, {"member": "e⁻ + In(OH)2 → In(OH) + OH⁻", "ωB97M-V": 0.01, "PBE0-D3(BJ)": 0.14, "r²SCAN-D4": 0.26, "B2GP-PLYP-D3(BJ)": -0.08, "CCSD(T)": -0.08}, {"member": "e⁻ + In(OH)3 → In(OH)2 + OH⁻", "ωB97M-V": 1.82, "PBE0-D3(BJ)": 1.76, "r²SCAN-D4": 1.7, "B2GP-PLYP-D3(BJ)": 1.75, "CCSD(T)": 1.83}], "agreement": {"margin": 0.05, "all methods": {"on_each_member's_sign": {"agree": 2, "disagree": 1}, "on_each_pair's_order": {"agree": 3, "disagree": 0}}, "PBE0-D3(BJ) against ωB97M-V": {"on_each_member's_sign": {"agree": 2, "disagree": 0, "too_close_to_tell": 1}, "on_each_pair's_order": {"agree": 3, "disagree": 0}, "mean_difference": 0.0267, "mean_absolute_difference_as_percent_of_the_mean_size": 4.9, "mean_absolute_difference_in_changes_between_members_as_percent_of_their_mean_size": 8.3}, "r²SCAN-D4 against ωB97M-V": {"on_each_member's_sign": {"agree": 2, "disagree": 0, "too_close_to_tell": 1}, "on_each_pair's_order": {"agree": 3, "disagree": 0}, "mean_difference": 0.0633, "mean_absolute_difference_as_percent_of_the_mean_size": 10.4, "mean_absolute_difference_in_changes_between_members_as_percent_of_their_mean_size": 16.2}, "B2GP-PLYP-D3(BJ) against ωB97M-V": {"on_each_member's_sign": {"agree": 2, "disagree": 0, "too_close_to_tell": 1}, "on_each_pair's_order": {"agree": 3, "disagree": 0}, "mean_difference": -0.05, "mean_absolute_difference_as_percent_of_the_mean_size": 4.1, "mean_absolute_difference_in_changes_between_members_as_percent_of_their_mean_size": 4.4}, "CCSD(T) against ωB97M-V": {"on_each_member's_sign": {"agree": 2, "disagree": 0, "too_close_to_tell": 1}, "on_each_pair's_order": {"agree": 3, "disagree": 0}, "mean_difference": -0.0333, "mean_absolute_difference_as_percent_of_the_mean_size": 2.9, "mean_absolute_difference_in_changes_between_members_as_percent_of_their_mean_size": 4.4}}}, {"quantity": "the threshold at 0 K of dissociative ionisation, in eV", "methods_and_checks": ["A threshold is the least energy that an electron has to bring for the parts at rest, with no barrier or resonance calculated, and a negative one means that the step gives out energy. Single points in PySCF, in a triple-zeta basis with diffuse functions (quadruple zeta for CCSD(T)), on ωB97X-D3(BJ) structures, with a shared spin–orbit shift and, unless the value is vertical, zero-point energy. A member may never have been made. Each ion has the lowest form that any start reached. Other isomers weren't searched for, and may lie lower. The check that follows covers only the members that are marked as within it. On 16 measured thresholds of dissociative ionisation (of halomethanes, three hydrides and three carbonyls), ωB97M-V is off by a mean of 0.25 eV (2.1%), which passes the limit of 3% that was set beforehand, as do its trends."], "members": [{"member": "e⁻ + In(OH) → In⁺ + OH + 2 e⁻", "ωB97M-V": 9.76, "PBE0-D3(BJ)": 9.7, "r²SCAN-D4": 9.88, "B2GP-PLYP-D3(BJ)": 9.77, "CCSD(T)": 9.8}, {"member": "e⁻ + In(OH)2 → In(OH)⁺ + OH + 2 e⁻", "ωB97M-V": 10.82, "PBE0-D3(BJ)": 10.69, "r²SCAN-D4": 10.82, "B2GP-PLYP-D3(BJ)": 10.81, "CCSD(T)": 10.87}, {"member": "e⁻ + In(OH)3 → In(OH)2⁺ + OH + 2 e⁻", "ωB97M-V": 11.21, "PBE0-D3(BJ)": 11.06, "r²SCAN-D4": 11.12, "B2GP-PLYP-D3(BJ)": 11.2, "CCSD(T)": 11.32}], "agreement": {"margin": 0.05, "all methods": {"on_each_member's_sign": {"agree": 3, "disagree": 0}, "on_each_pair's_order": {"agree": 3, "disagree": 0}}, "PBE0-D3(BJ) against ωB97M-V": {"on_each_member's_sign": {"agree": 3, "disagree": 0}, "on_each_pair's_order": {"agree": 3, "disagree": 0}, "mean_difference": -0.113, "mean_absolute_difference_as_percent_of_the_mean_size": 1.1, "mean_absolute_difference_in_changes_between_members_as_percent_of_their_mean_size": 6.2}, "r²SCAN-D4 against ωB97M-V": {"on_each_member's_sign": {"agree": 3, "disagree": 0}, "on_each_pair's_order": {"agree": 3, "disagree": 0}, "mean_difference": 0.01, "mean_absolute_difference_as_percent_of_the_mean_size": 0.7, "mean_absolute_difference_in_changes_between_members_as_percent_of_their_mean_size": 14.5}, "B2GP-PLYP-D3(BJ) against ωB97M-V": {"on_each_member's_sign": {"agree": 3, "disagree": 0}, "on_each_pair's_order": {"agree": 3, "disagree": 0}, "mean_difference": -0.00333, "mean_absolute_difference_as_percent_of_the_mean_size": 0.1, "mean_absolute_difference_in_changes_between_members_as_percent_of_their_mean_size": 1.4}, "CCSD(T) against ωB97M-V": {"on_each_member's_sign": {"agree": 3, "disagree": 0}, "on_each_pair's_order": {"agree": 3, "disagree": 0}, "mean_difference": 0.0667, "mean_absolute_difference_as_percent_of_the_mean_size": 0.6, "mean_absolute_difference_in_changes_between_members_as_percent_of_their_mean_size": 4.8}}}, {"quantity": "the threshold at 0 K of dissociative attachment, with the electron on what remains, in eV", "methods_and_checks": ["A threshold is the least energy that an electron has to bring for the parts at rest, with no barrier or resonance calculated, and a negative one means that the step gives out energy. Single points in PySCF, in a triple-zeta basis with diffuse functions (quadruple zeta for CCSD(T)), on ωB97X-D3(BJ) structures, with a shared spin–orbit shift and, unless the value is vertical, zero-point energy. A member may never have been made. Each ion has the lowest form that any start reached. Other isomers weren't searched for, and may lie lower. Thresholds of attachment aren't checked against measurements."], "members": [{"member": "e⁻ + In(OH) → In⁻ + OH", "note": "One determinant may give only part of the spin–orbit lowering of the free In⁻, so thresholds that produce it may be too high.", "ωB97M-V": 3.76, "PBE0-D3(BJ)": 3.51, "r²SCAN-D4": 3.51, "B2GP-PLYP-D3(BJ)": 3.8, "CCSD(T)": 3.74}, {"member": "e⁻ + In(OH)2 → In(OH)⁻ + OH", "ωB97M-V": 1.68, "PBE0-D3(BJ)": 1.57, "r²SCAN-D4": 1.66, "B2GP-PLYP-D3(BJ)": 1.63, "CCSD(T)": 1.63}, {"member": "e⁻ + In(OH)3 → In(OH)2⁻ + OH", "ωB97M-V": 1.12, "PBE0-D3(BJ)": 1.07, "r²SCAN-D4": 1.05, "B2GP-PLYP-D3(BJ)": 1.07, "CCSD(T)": 1.14}], "agreement": {"margin": 0.05, "all methods": {"on_each_member's_sign": {"agree": 3, "disagree": 0}, "on_each_pair's_order": {"agree": 3, "disagree": 0}}, "PBE0-D3(BJ) against ωB97M-V": {"on_each_member's_sign": {"agree": 3, "disagree": 0}, "on_each_pair's_order": {"agree": 3, "disagree": 0}, "mean_difference": -0.137, "mean_absolute_difference_as_percent_of_the_mean_size": 6.2, "mean_absolute_difference_in_changes_between_members_as_percent_of_their_mean_size": 7.6}, "r²SCAN-D4 against ωB97M-V": {"on_each_member's_sign": {"agree": 3, "disagree": 0}, "on_each_pair's_order": {"agree": 3, "disagree": 0}, "mean_difference": -0.113, "mean_absolute_difference_as_percent_of_the_mean_size": 5.2, "mean_absolute_difference_in_changes_between_members_as_percent_of_their_mean_size": 8.7}, "B2GP-PLYP-D3(BJ) against ωB97M-V": {"on_each_member's_sign": {"agree": 3, "disagree": 0}, "on_each_pair's_order": {"agree": 3, "disagree": 0}, "mean_difference": -0.02, "mean_absolute_difference_as_percent_of_the_mean_size": 2.1, "mean_absolute_difference_in_changes_between_members_as_percent_of_their_mean_size": 3.4}, "CCSD(T) against ωB97M-V": {"on_each_member's_sign": {"agree": 3, "disagree": 0}, "on_each_pair's_order": {"agree": 3, "disagree": 0}, "mean_difference": -0.0167, "mean_absolute_difference_as_percent_of_the_mean_size": 1.4, "mean_absolute_difference_in_changes_between_members_as_percent_of_their_mean_size": 2.7}}}]}